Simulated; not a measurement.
{"formula": "BeSiAsP", "space_group": "Cc", "property": "point defect", "of": {"defect": "O on As's site"}, "method": {"name": "r²SCAN supercell at one k-point, searched from several starting structures in PBEsol, corrected for its size, and set against HSE06's band edges", "program": "VASP 6.6.1, with our DFT code for the band edges and the permittivity, and pydefect 0.10.1 for the correction", "known_error": "Twenty donors' levels were 0.15 eV from measured ones on average, but the seven deeper than 0.1 eV were 0.4 off and the worst 1.4; formation energies were 0.5 eV off for Schottky and Frenkel pairs, nearly all in halides, and a like calculation of neutral oxygen vacancies was 0.8 eV off."}, "notes": ["Charges from +1 to −1 were calculated, in a supercell of 48 atoms whose images lie 9.8 Å apart. There, at one mean-value k-point, away from Γ, VASP relaxed nine defect structures with PBEsol, and then, with r²SCAN, the best at each charge that the defect held. A relaxation stops, often at its first step in the second functional, once it is predicted to gain under 4 meV more in the first or 8 meV in the second, and that gain is counted. One that runs out of steps may have up to 50 meV left. The size correction (after Kumagai and Oba) uses a static permittivity of 10.1 to 10.5 by axis.", "O₂ is taken as no richer than at 1000 K and 1 bar, and all else is at 0 K.", "The remaining notes are on the crystal's structure and ground state.", "The gap in r²SCAN is typically 20 to 30% too narrow, by our tests."], "caution": "Some of these results are doubtful; see the notes after them.", "values": {"host_band_gap_eV": 1.71, "stable_charges": [1, 0, -1], "transition_levels": [{"charges": "+1/0", "above_valence_band_eV": 1.18, "below_conduction_band_eV": 0.53}, {"charges": "0/-1", "above_valence_band_eV": 1.28, "below_conduction_band_eV": 0.43}], "formation_energy_with_fermi_level_at_valence_band_top_eV": {"+1": 2.39, "0": 3.57, "-1": 4.85}, "formation_energy_with_fermi_level_in_mid_gap_eV": 3.24, "growth_for_these_energies": {"favours_the_defect": "most", "chemical_potentials_from_elements_at_0_K_eV": {"O": -5.11, "As": -0.09}, "in_equilibrium_with": ["solid BeSiP₂ from the Materials Project", "solid SiAs (structure by analogy)", "solid BeO from the Materials Project"]}, "unpaired_electrons": {"+1": 0, "0": 1, "-1": 0}, "capture_of_a_carrier": {"charge_before": 0, "captures": "hole", "zero_phonon_line_eV": 1.18, "relaxation_energy_eV": 0.94, "mean_phonon_energy_meV": 21, "huang_rhys_factor": 44.6, "classical_barrier_to_nonradiative_capture_eV": 0.02, "emission_peak_if_radiative_eV": null, "emission_width_at_300_K_eV": null}}, "structure": {"cell": {"a": 7.39, "b": 7.39, "c": 6.372, "beta": 125.22}, "sites": [["Be", "4a", 0, 0.133, 0], ["Si", "4a", 0.0134, 0.3807, 0.4999], ["As", "4a", 0.1241, 0.1164, 0.7501], ["P", "4a", 0.1392, 0.3685, 0.2499]], "relaxed_in": "r²SCAN", "starting_structure": "a calculated one from the Open Quantum Materials Database"}, "ground_state": {"method": "r²SCAN", "program": "our DFT code", "energy_above_hull_meV_per_atom": 4, "magnetic_order": "none"}, "notes_on_the_results": {"notes": ["Aligned by the mean electrostatic potential, HSE06's valence-band top lies 0.28 eV below r²SCAN's, and its conduction-band bottom 0.08 eV above r²SCAN's, whose gap is 1.35 eV with the supercell's settings. Unless it is said below, a deep level stays put while those edges move, so its depth changes by that edge's shift.", "At a charge of +1, it has 2 Si at 1.71 Å, where As had 2 Be at 2.25 Å and 2 Si at 2.35 Å (of which 2 Be are now 3.19 Å away), and lies 0.8 Å off the site. At a charge of 0, with one unpaired electron and 55% of the atoms' spin on one Si, it has 2 Be at 1.72 to 1.76 Å and 1 Si at 1.74 Å, where As had 2 Be at 2.25 Å and 2 Si at 2.35 Å (of which 1 Si is now 3.08 Å away), and lies 0.6 Å off the site. At a charge of −1, it has 2 Be at 1.69 to 1.75 Å and 1 Si at 1.72 Å, where As had 2 Be at 2.25 Å and 2 Si at 2.35 Å (of which 1 Si is now 2.97 Å away), and lies 0.8 Å off the site.", "These energies put the crystal 4 meV per atom above its competing phases of other formulas, which is within the functional's error, so it is taken as level with them, which narrows the chemical potentials' range or fixes them.", "At a charge of 0 the defect can capture a hole from the valence-band top, which frees 1.18 eV. The atoms then move, by 8.2 amu^½ Å in mass-weighted distance, and give 0.94 eV to phonons, so the emission peaks at 0.24 eV. By the forces that set off that motion, the phonons' mean energy is 21 meV, and so the Huang–Rhys factor is 45. That makes the band 0.33 eV wide at half its height in the cold, and 0.53 eV at 300 K. The two states' parabolas cross 0.02 eV up, which is the classical barrier to capture without light. Any error in HSE06's gap passes into these energies. Stiff modes rule the phonons' mean energy, so the Huang–Rhys factor is a lower bound. By these energies so much of what the capture frees goes to phonons that it would hardly give light, so its peak and width are only for information. In our tests in GaN, this method's emission peaks were 0.15 to 0.9 eV too low.", "These further numbers aren't settled. At a charge of 0 the search for a trapped electron found one that is bound by 0.02 eV, but only 23% of it lies on its leading atom. The distortion that traps the electron costs 0.84 eV, so that its light would peak at 0.85 eV.", "The charge 0 is stable by only 0.05 eV, which is within this method's error, so it may not be stable at all. Only the nearest neighbours are listed, so longer bonds may be left out."]}, "run_times": {"this_property": ["Our DFT code, r²SCAN single point (8 atoms, 75 k-points): 9 s on 4 vCPUs (AMD EPYC).", "Our DFT code, HSE06 single point with band energies, 2 runs (8 atoms, 5×5×5 k-mesh): 47 s (bands at 1 k-point) and 58 s (bands at 2 k-points) on 16 vCPUs (AMD EPYC).", "Our DFT code, r²SCAN single point with band energies (8 atoms, 128 k-points, bands at 4 k-points): 12 s on 4 vCPUs (AMD EPYC).", "Our DFT code, r²SCAN DFPT Γ-point phonons, permittivity and Born charges with their ground state (8 atoms, 147 k-points, 686-point k-mesh for the density and further k-points of its own for the field's response): 75 s on 16 vCPUs (AMD EPYC).", "pydefect, finite-size charge corrections, 13 runs: 2 to 3 s each on 4 vCPUs, summing to 30 s.", "Its runs, timed or not, include those on the perfect crystal, and any on an element, but not those behind its hull of competing phases."]}}